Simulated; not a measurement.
{"formula": "YbYAl6(BO3)8", "space_group": "R32", "property": "effective masses", "method": {"name": "r²SCAN without spin–orbit coupling or phonons, as the bare bands' conductivity masses, averaged over each edge's carriers at 300 K", "program": "The DFT code and BoltzTraP2 26.3.1"}, "notes": ["A carrier's mass is the harmonic mean over directions.", "The distance to the next band is the least at one k-point, among the states within 0.1 eV of the edge.", "The masses are averaged over magnetic domains.", "A density-of-states mass is that of one band with both spins which would hold as many carriers.", "Spin–orbit coupling on its heavy atoms can change the masses markedly.", "The moments are held in their order, which a real crystal may have lost at 300 K. Another order, even of nearly the same energy, can halve or double a heavy mass.", "Values are capped at 50 mₑ. A heavier mass is only rough, and the interpolation's noise can make it far too light.", "The calculated cell is nearly 2 copies of a smaller one. That folds the bands, so the next band can be the same one, brought from another wavevector.", "The remaining notes are on the crystal's structure and ground state.", "r²SCAN binds trivalent Yb too weakly, by about 0.6 eV for each Yb atom beyond its usual error, and divalent YbCl₂ by 0.4, in our tests against measurement. It also puts Yb's filled 4f levels too high, which narrows the gap of a compound of divalent Yb or closes it.", "Beside the open 4f shell of trivalent Ce, Eu or Yb, the gap in r²SCAN usually opens at the 4f levels, and was 4 to 8 times too narrow in our tests on five oxides.", "r²SCAN can choose the wrong magnetic order, or give one to a crystal that really has none."], "caution": "Some of these results are doubtful; see the notes after them.", "values": {"electron_mass_mₑ": "over 50", "electron_masses_by_direction_mₑ": {"in the ab plane": "over 50", "along c": "over 50"}, "electron_density_of_states_mass_mₑ": 17, "effective_density_of_conduction_states_at_300_K_per_cm3": 1.8e+21, "distance_to_the_next_conduction_band_of_its_spin_eV": "over 5", "distance_to_the_conduction_bottom_of_the_other_spin_eV": "over 5", "hole_mass_mₑ": 44, "hole_masses_by_direction_mₑ": {"in the ab plane": 34, "along c": "over 50"}, "hole_density_of_states_mass_mₑ": 23, "effective_density_of_valence_states_at_300_K_per_cm3": 2.8e+21, "distance_to_the_next_valence_band_of_its_spin_eV": 0.0, "distance_to_the_valence_top_of_the_other_spin_eV": 0.0}, "structure": {"cell": {"a": 9.277, "c": 14.421}, "sites": [["Yb", "3a", 0, 0, 0], ["Y", "3b", 0, 0, 0.5], ["Al", "9d", 0.5556, 0, 0], ["Al", "9e", 0.5559, 0, 0.5], ["B", "6c", 0, 0, 0.2499], ["B", "18f", 0.0009, 0.4437, 0.7497], ["O", "18f", 0.0006, 0.5919, 0.2498], ["O", "18f", -0.0005, 0.851, 0.2501], ["O", "18f", 0.033, 0.218, 0.4061], ["O", "18f", 0.0331, 0.2152, 0.9066]], "relaxed_in": "r²SCAN", "starting_structure": "a calculated one from the Alexandria database"}, "ground_state": {"method": "r²SCAN", "program": "dft", "energy_above_hull_meV_per_atom": 0, "magnetic_order": "ferromagnetic", "kind_of_order_is_decided_in_this_method": false}, "notes_on_the_results": {"notes": ["Electrons: 300 mₑ in the ab plane and 230 along c, with a harmonic mean of 270. Their density-of-states mass, that of one band with both spins which would hold as many carriers as all their valleys do, is 17.4 mₑ. At the edge's own wavevector, the next band of its spin lies 5.80 eV higher. Among the states within 0.1 eV of the edge, that vertical distance falls to about 5.69 eV. The other spin's edge lies about 5.69 eV higher.", "Holes: 33.7 mₑ in the ab plane and 110 along c, with a harmonic mean of 43.7. Their density-of-states mass, that of one band with both spins which would hold as many carriers as all their valleys do, is 22.9 mₑ. At the edge's own wavevector, the next band of its spin lies 0.04 eV lower. Among the states within 0.1 eV of the edge, that vertical distance falls to zero. The other spin's edge lies at about the same level.", "The gap of these bands, 0.46 eV, is well under HSE06's, 3.98, so their edges may be other states than the real ones, or have other shapes.", "The remaining notes are on the crystal's structure and ground state.", "The magnetic order is undecided, since the lowest states are too close to rank with confidence. The spins lie 7.2 Å or more apart and hardly couple, so they would be paramagnetic at all but the lowest temperatures.", "A distortion to a lower symmetry shifts atoms by up to 0.03 Å, which is averaged out in the structure that is given."], "on_the_method": {"known_error": "We have no test on magnets or on bands as narrow as its electrons' and holes', whose masses depend strongly on the functional, and whose real carriers often hop as small polarons."}}, "run_times": {"this_property": ["r²SCAN single point with band energies, 5 runs (40 atoms, 120 k-points, spin-polarised): from 42 s (bands at 46 k-points) to 7.3 min (bands at 320 k-points) on 16 vCPUs, summing to 21 min.", "BoltzTraP2, band interpolation and Boltzmann transport (40 atoms, 15 bands, 374 irreducible k-points): 6 s on 4 vCPUs (Intel Xeon).", "Together these used 5.6 vCPU-hours."]}}